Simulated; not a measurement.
{"formula": "CsOH·3H2O", "space_group": "P2_1/c", "property": "surface energy and band edges", "of": {"face": "(1 0 -1)", "termination": "H, with CsH at 0.58 Å beneath it as cut"}, "method": {"name": "r²SCAN+rVV10 on a slab, with HSE06 for the band edges that are marked so", "program": "dft", "known_error": "In our tests on ten faces, ionisation energies were on average 0.4 eV off in HSE06 and 0.8 in r²SCAN, and up to 1.1 and 1.7 too low (MgO), and seven faces' affinities 0.3 and 0.4 eV off on average, and up to 0.9 and 1.2; the surface energy is untested."}, "notes": ["The band edges are the crystal's own, and leave out the face's states in the gap.", "Layers, chains or molecules can stay where the learned potential left them, with forces under the limit, so the outer atoms' moves are unsure.", "The cut isn't flat, but goes round some atoms.", "The slab is bare and stoichiometric. A learned potential (PET-OMat) chose its cut and starting positions, from which r²SCAN+rVV10 relaxed it, with its middle held. A reconstruction may have been missed.", "The remaining notes are on the crystal's structure and ground state.", "The gap in r²SCAN+rVV10 is typically 20 to 30% too narrow, by our tests."], "values": {"surface_energy_J_per_m2": 0.3, "ionisation_energy_eV": 5.99, "electron_affinity_eV": 0.65, "ionisation_energy_hse06_eV": 6.79, "electron_affinity_hse06_eV": 0.28, "filled_surface_states_above_valence_top_eV": 0.38, "tensile_surface_stress_averaged_over_directions_N_per_m": 0.2, "outer_atoms_move_out_from_slab_middle_A": {"H": 0.28}}, "structure": {"cell": {"a": 8.597, "b": 5.923, "c": 12.125, "beta": 127.78}, "sites": [["Cs", "4e", 0.1822, 0.1578, 0.2428], ["O", "4e", 0.002, 0.7067, 0.0973], ["O", "4e", 0.2696, 0.6281, 0.4361], ["O", "4e", 0.3042, 0.5345, 0.111], ["O", "4e", 0.4957, 0.1831, 0.1369], ["H", "4e", 0.1129, 0.1207, 0.4807], ["H", "4e", 0.1152, 0.6448, 0.1048], ["H", "4e", 0.3013, 0.6491, 0.0518], ["H", "4e", 0.3419, 0.5129, 0.5102], ["H", "4e", 0.3532, 0.6577, 0.4073], ["H", "4e", 0.4294, 0.6295, 0.263], ["H", "4e", 0.4235, 0.1724, 0.6268]], "relaxed_in": "r²SCAN+rVV10", "starting_structure": "a measured one from the Crystallography Open Database", "slab": {"atoms": 144, "thickness_A": 25.6, "surface_cell": {"a": 5.92, "b": 9.65, "gamma": 90.0}}}, "ground_state": {"method": "r²SCAN+rVV10", "program": "dft", "energy_above_hull_meV_per_atom": 0, "magnetic_order": "none"}, "notes_on_the_results": {"notes": ["Relaxing forms new O–H bonds of 1.02 Å.", "The cut breaks 3.5 Cs–O (3.27 Å) bonds per nm², besides 17.5 Cs–O (3.49 to 3.81 Å) contacts and 7.0 H···O (1.69 to 1.71 Å) hydrogen bonds, for the two new faces together.", "Another cut of this face gives 0.3 J/m².", "The remaining notes are on the crystal's structure and ground state.", "Its volume ends 6% smaller than in the measured structure from which it began. The calculation leaves out thermal and zero-point expansion."]}, "run_times": {"this_property": ["The learned potential PET-OMat, first guess at the structure, which DFT may not use (48 atoms): 25 s on 4 vCPUs (Intel Xeon).", "The learned potential PET-OMat, screening and relaxations of candidate slabs, 4 runs: from 6.4 min (at most 128 atoms, 1 face) to 23 min (at most 200 atoms, 8 faces) on 16 vCPUs (AMD EPYC), summing to 56 min.", "r²SCAN+rVV10 relaxation in a fixed cell, 14 runs (6 k-points, cell with vacuum): from 46 s (96 atoms, 13 steps) to 2.5 min (144 atoms, 9 steps) on 16 vCPUs, summing to 18 min.", "r²SCAN+rVV10 single point, 26 runs: from 11 s (96 atoms, 6 k-points, cell with vacuum) to 81 s (144 atoms, 8 k-points, cell with vacuum) on 16 vCPUs, summing to 15 min.", "r²SCAN+rVV10 single point with band energies, 9 runs: from 4 s (48 atoms, 18 k-points, bands at 1 k-point) to 3.0 min (144 atoms, 8 k-points, bands at 18 k-points, cell with vacuum) on 16 vCPUs, summing to 15 min.", "HSE06 single point with band energies (48 atoms, 12 k-points, bands at 2 k-points): 22 s on 16 vCPUs (AMD EPYC).", "HSE06 single point, 7 runs (96 atoms, cell with vacuum): from 41 s (3 k-points) to 4.2 min (6 k-points) on 16 vCPUs, summing to 15 min.", "Together these used 32 vCPU-hours.", "These runs were for 7 cuts of its faces together."]}}